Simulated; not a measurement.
{"formula": "TiGe2O6", "space_group": "C2/c", "property": "Seebeck coefficient against doping and temperature", "of": {"carriers": "electrons"}, "method": {"name": "Boltzmann equation at a constant relaxation time, on HSE06's bands with spin–orbit coupling, as our own script fitted them to its levels and r²SCAN's", "program": "The DFT code and BoltzTraP2 26.3.1", "known_error": "In our only tests with gaps over 1 eV in r²SCAN, on three oxides and TiCoSb, whose gaps reach 2.2 eV, it fell short of all 14 measured coefficients, typically by a third."}, "notes": ["BoltzTraP2 interpolated the bands from 123 k-points that symmetry leaves distinct, and misses further points near the edges by about 2 meV.", "Each mass is that of one parabolic band with as many electrons and the same conductivity or Seebeck coefficient.", "The values without an axis are for grains of all orientations side by side. In so low a symmetry the axes are the conductivity's principal ones, which are found anew at each doping and temperature.", "While one sign of carrier conducts, the coefficient depends on how the relaxation time changes with energy, and not on its length. The second set of values has scattering in proportion to the density of states, which in doped crystals missed measurements by more, nearly always falling short, and sometimes had the wrong sign.", "Doping only moves the Fermi level in the static crystal's bands, which is crude at 10²¹ per cm³. Phonon drag and polarons are left out, and whether the crystal can be so doped or so heated isn't calculated.", "The remaining notes are on the crystal's structure and ground state.", "In a wide-gap oxide of Ti, V, Nb, Ta, Mo or W, the gap in r²SCAN is typically 0 to 15% below the measured edge of absorption, by our tests."], "caution": "Some of these results are doubtful; see the notes after them.", "structure": {"cell": {"a": 9.969, "b": 8.89, "c": 5.554, "beta": 109.84}, "sites": [["Ti", "4e", 0, 0.1019, 0.25], ["Ge", "8f", 0.2049, 0.4139, 0.2572], ["O", "8f", 0.1075, 0.0681, 0.6251], ["O", "8f", 0.1346, 0.5232, 0.4444], ["O", "8f", 0.1418, 0.23, 0.2448]], "relaxed_in": "r²SCAN", "starting_structure": "a calculated one from the Materials Project"}, "values": {"net_doping_per_cm3": [1e+18, 1e+19, 1e+20, 1e+21], "seebeck_coefficient_microvolt_per_K": {"300 K": [-633, -436, -243, -86], "600 K": [-743, -545, -348, -167], "900 K": [-805, -606, -409, -217]}, "seebeck_coefficient_with_scattering_by_density_of_states_microvolt_per_K": {"300 K": [-567, -370, -180, -20], "600 K": [-671, -473, -276, -90], "900 K": [-735, -537, -339, -145]}, "seebeck_coefficient_by_axis_microvolt_per_K": {"best conducting": {"300 K": [-629, -431, -238, -75], "600 K": [-764, -566, -370, -193], "900 K": [-826, -628, -430, -239]}, "second": {"300 K": [-635, -437, -246, -106], "600 K": [-730, -532, -335, -153], "900 K": [-794, -596, -398, -207]}, "third": {"300 K": [-636, -438, -246, -78], "600 K": [-733, -535, -338, -149], "900 K": [-787, -589, -391, -197]}}, "conductivity_over_relaxation_time_1e18_per_ohm_m_s": {"300 K": [0.012, 0.12, 1.2, 8.1], "600 K": [0.0064, 0.064, 0.62, 5.0], "900 K": [0.0039, 0.039, 0.38, 3.4]}, "conductivity_over_relaxation_time_by_axis_1e18_per_ohm_m_s": {"best conducting": {"300 K": [0.013, 0.13, 1.2, 8.2], "600 K": [0.0069, 0.068, 0.67, 5.7], "900 K": [0.0046, 0.046, 0.45, 4.1]}, "second": {"300 K": [0.012, 0.12, 1.1, 8.0], "600 K": [0.0064, 0.064, 0.62, 4.8], "900 K": [0.0036, 0.036, 0.36, 3.1]}, "third": {"300 K": [0.012, 0.12, 1.1, 7.9], "600 K": [0.006, 0.06, 0.58, 4.5], "900 K": [0.0034, 0.034, 0.33, 2.8]}}, "fermi_level_above_the_conduction_band_bottom_eV": {"300 K": [-0.13, -0.07, 0.0, 0.09], "600 K": [-0.33, -0.22, -0.1, 0.04], "900 K": [-0.58, -0.4, -0.22, -0.03]}, "conductivity_mass_in_electron_masses": {"300 K": [2.3, 2.3, 2.4, 3.5], "600 K": [4.4, 4.4, 4.5, 5.7], "900 K": [7.3, 7.3, 7.4, 8.4]}, "seebeck_mass_in_electron_masses": {"300 K": [3.0, 3.0, 3.0, 3.0], "600 K": [3.5, 3.5, 3.5, 3.6], "900 K": [3.7, 3.7, 3.7, 3.7]}, "highest_power_factor_over_relaxation_time_1e10_W_per_m_K2_s": {"300 K": 8.2, "600 K": 14, "900 K": 16}, "doping_at_that_power_factor_per_cm3": {"300 K": 3e+20, "600 K": 9e+20, "900 K": 1e+21}, "seebeck_coefficient_at_that_power_factor_microvolt_per_K": {"300 K": -159, "600 K": -178, "900 K": -217}, "gap_of_these_bands_eV": 5.13}, "ground_state": {"method": "r²SCAN", "program": "dft", "energy_above_hull_meV_per_atom": 51, "magnetic_order": "none"}, "notes_on_the_results": {"notes": ["The bands are r²SCAN's, corrected by a fit to HSE06's own levels at 38 k-points. Near the edges the fit misses a point that is left out of it by about 7 meV, on average.", "The bands have a gap of 5.13 eV, against a gap of 3.81 eV in r²SCAN with spin–orbit coupling.", "Within 0.3 eV of their bottom, the conduction bands have minima at a point near k = (0, 0.63, 0) (2 valleys), at a point near k = (0.13, 0.57, −0.25) (4 valleys, 0.17 eV higher) and at the zone-boundary point k = (1, 0, −0.5) (one valley, 0.29 eV higher). Here k is in the reciprocal axes of the conventional cell. Valleys with a barrier of under 15 meV between them count as one.", "The highest power factor is sought among the dopings of 10¹⁷ to 10²¹ per cm³ that give the coefficient the carriers' own sign, and leave the Fermi level within 0.5 eV of the gap. At 900 K it is still rising at one of those limits.", "The remaining notes are on the crystal's structure and ground state.", "The crystal's relaxation moved far from the starting structure."]}, "run_times": {"this_property": ["r²SCAN+SOC single point with band energies, 5 runs (18 atoms, 36 k-points): from 14 s (bands at 14 k-points) to 37 s (bands at 63 k-points) on 16 vCPUs (AMD EPYC), summing to 2.1 min.", "Gaussian-process model of a hybrid's correction to the bands, 3 runs: 1 to 2 s each on 4 vCPUs (Intel Xeon), summing to 4 s.", "HSE06+SOC single point with band energies, 2 runs (18 atoms, 18 k-points, light settings): 88 s (bands at 12 k-points) and 1.7 min (bands at 18 k-points) on 16 vCPUs (AMD EPYC).", "BoltzTraP2, band interpolation and Boltzmann transport (18 atoms, 19 bands, 123 irreducible k-points): 4 s on 4 vCPUs (Intel Xeon).", "BoltzTraP2, band interpolation and search for valleys (18 atoms, 19 bands, 123 irreducible k-points): 2 s on 4 vCPUs (Intel Xeon).", "Together these used 86 vCPU-minutes."]}}